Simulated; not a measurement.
{"material": "amorphous Ga₅₂Zn₄₈ oxide", "family": "amorphous oxide semiconductors", "design": {"base": "Ga", "second": "Zn", "second_percent": 48, "third": null, "third_percent": 0, "fourth": null, "fourth_percent": 0}, "nominal_atomic_percent": {"Ga": 23.01, "O": 55.75, "Zn": 21.24}, "method": "One cell of this glass, which learned potentials quenched from the melt and DFT then relaxed. One cell's values scatter about the glass's. Springs kept the hot anions from pairing. So fast a quench leaves more disorder than a real glass has, and the composition may really crystallise or unmix. VASP then calculated the cells in r²SCAN+rVV10 at one k-point, without spin. A cell counts as relaxed if no force is over 0.15 eV/Å. A learned potential proposes how the ions follow a strain or a field, and directions in which it slides are pinned. That can leave one cell's modulus a fifth too high. The moduli are Voigt's averages, an upper bound. Neighbours are counted within 1.32 times the cation's usual distance to its three nearest anions, and their means are over the cations. The mean bond length averages each kind of bond's median. The formation energy is from the elements' crystals and molecules, whose runs had their own cutoff and k-meshes, with no correction. The electrons' responses are plain r²SCAN's. ε∞ is from our DFT code, by perturbation theory on a 3×3×3 mesh, with the cells as VASP had relaxed them. The ions' part of κ is VASP's, with Born charges from a finite field at one k-point. The spectrum is VASP's, of independent electrons on a 3×3×3 mesh, with the empty bands raised by HSE06's shift. Tauc's line is fitted where α is 30,000 to 200,000 per cm, and no gap is given where it ends well below the cells' lowest transitions. The index is at 633 nm, from our DFT code's ε∞, with that spectrum's dispersion.", "check_against_measurements": {"summary": "Against measurements on dense films and bulk glasses of oxides and oxynitrides, this method's mean error, and its root-mean-square error in a change, were: density 1% low and 5% (45 cases); Young's modulus 18% low and 21% (29 cases); index 1% high and 3% (34 cases); dielectric constant κ 3% low and 37% (76 cases); Tauc gap 13% low and 23% (31 cases, and 1 with no value). Over amorphous materials of all sorts, they were 1% high and 2% for 50 bond lengths, and 1% high and 13% for 53 coordination numbers. No formation energy or thermal conductivity was compared. Those cases had ε∞ from VASP's finite field at one k-point, so the index and κ with our DFT code's ε∞ haven't been compared with measurements.", "properties": {"density": {"bar": "met", "least_change_taken_as_resolved": "12%"}, "Young's modulus": {"bar": "missed, with an error in a change of 21% (23% among films), against a bar of 11% and 64% for predicting no change", "least_change_taken_as_resolved": "26%"}, "refractive index": {"bar": "missed, with an error in a change of 4.1% among films, against a bar of 3.5% and 19% for predicting no change", "least_change_taken_as_resolved": "7%"}, "dielectric constant κ": {"bar": "missed, with an error in a change of 37% (45% among films), against a bar of 15% and 90% for predicting no change", "least_change_taken_as_resolved": "57%"}, "mean bond length": {"bar": "missed, with an error in a change of 2.7% among films, against a bar of 2% and 22% for predicting no change", "least_change_taken_as_resolved": "4%"}, "mean coordination number": {"bar": "missed, with an error in a change of 13% (15% among films), against a bar of 10% and 69% for predicting no change", "least_change_taken_as_resolved": "17%"}}}, "atoms_in_the_cell": {"Ga": 24, "O": 58, "Zn": 22}, "density_g_per_cm3": 5.389, "youngs_modulus_gpa": 100.543, "mean_coordination": 4.457, "mean_bond_length_angstrom": 1.941, "formation_energy_ev_per_atom": -1.795, "static_dielectric_constant": 12.554, "refractive_index": 1.99, "bulk_modulus_gpa": 90.378, "shear_modulus_gpa": 38.241, "electronic_dielectric_constant": 3.813, "hse06_gap_between_levels_at_gamma_ev": 2.849, "failures": [], "structure_from_the_learned_potential": {"cubic_cell_side_angstrom": 10.805, "positions_angstrom": {"Ga": [[1.324, 3.315, 9.673], [4.522, 9.957, 7.563], [6.085, 8.801, 1.85], [7.647, 4.12, 1.313], [8.145, 1.002, 5.919], [5.916, 7.862, 9.298], [3.479, 1.581, 9.545], [10.395, 2.647, 1.547], [9.042, 5.685, 4.205], [10.596, 3.086, 4.825], [4.627, 4.769, 5.98], [5.754, 10.621, 4.554], [8.762, 2.271, 9.367], [3.686, 5.421, 3.133], [6.123, 0.023, 9.908], [2.48, 8.034, 2.077], [10.123, 4.611, 7.511], [5.935, 2.827, 3.799], [5.771, 5.99, 0.501], [0.714, 10.479, 2.804], [8.667, 10.006, 8.297], [6.393, 6.116, 3.837], [0.725, 0.506, 8.752], [2.752, 7.264, 7.589]], "O": [[5.286, 9.122, 3.569], [1.238, 3.011, 0.715], [2.37, 0.585, 2.72], [8.538, 3.786, 8.231], [4.567, 6.26, 4.746], [5.271, 6.347, 2.325], [9.02, 3.173, 0.445], [4.224, 3.587, 2.874], [6.811, 6.84, 8.064], [9.562, 6.33, 7.929], [7.776, 6.996, 4.881], [2.439, 6.187, 1.883], [10.588, 9.702, 4.229], [1.382, 1.904, 4.879], [9.107, 4.41, 5.547], [1.022, 9.111, 1.572], [0.616, 3.924, 6.367], [5.875, 4.119, 0.59], [5.077, 1.162, 3.495], [7.921, 5.46, 2.723], [3.956, 8.395, 6.768], [10.097, 7.29, 0.19], [7.733, 5.649, 0.12], [10.601, 2.025, 9.301], [6.216, 4.45, 4.743], [3.88, 3.032, 5.684], [10.478, 3.751, 3.068], [7.515, 10.339, 4.99], [2.428, 8.397, 3.866], [4.59, 9.264, 9.262], [1.236, 7.278, 6.413], [6.748, 2.147, 5.59], [2.09, 0.099, 10.016], [4.725, 6.383, 9.806], [7.322, 2.668, 2.563], [6.416, 7.82, 0.318], [5.625, 4.041, 7.442], [9.229, 8.96, 6.891], [10.529, 0.815, 1.726], [1.759, 7.866, 9.043], [2.091, 2.006, 8.311], [4.942, 0.919, 8.603], [3.801, 8.948, 1.178], [4.823, 0.142, 6.115], [10.547, 6.574, 3.768], [8.436, 0.947, 7.746], [3.974, 1.393, 0.529], [6.076, 10.523, 1.01], [0.618, 4.793, 8.936], [10.198, 9.995, 9.364], [7.02, 9.525, 8.925], [2.229, 4.814, 4.162], [7.88, 8.52, 2.396], [9.685, 1.537, 5.18], [3.279, 5.518, 7.2], [3.337, 3.518, 9.888], [7.418, 1.328, 10.238], [1.03, 10.402, 7.176]], "Zn": [[5.19, 2.044, 6.849], [7.216, 1.258, 1.361], [4.214, 3.273, 0.929], [0.897, 5.323, 2.784], [0.352, 0.309, 5.566], [4.419, 4.766, 8.837], [8.609, 9.007, 4.09], [7.389, 3.878, 6.446], [10.593, 9.099, 0.158], [0.177, 6.53, 9.557], [0.728, 7.989, 4.629], [2.173, 2.643, 6.526], [7.988, 5.615, 9.051], [1.687, 5.477, 5.819], [2.88, 9.053, 10.238], [0.251, 8.616, 7.529], [8.157, 7.358, 6.811], [1.865, 1.147, 0.905], [8.485, 7.138, 1.185], [3.028, 2.24, 3.844], [4.158, 0.006, 1.964], [4.04, 8.164, 4.821]]}}, "structure_relaxed_by_dft": {"cubic_cell_side_angstrom": 10.757, "positions_angstrom": {"Ga": [[1.315, 3.29, 9.628], [4.46, 9.954, 7.55], [5.932, 8.685, 1.824], [7.612, 4.106, 1.274], [8.115, 0.991, 5.87], [5.859, 7.831, 9.188], [3.47, 1.569, 9.511], [10.329, 2.627, 1.541], [9.015, 5.637, 4.153], [10.567, 3.063, 4.807], [4.637, 4.764, 5.958], [5.697, 10.568, 4.54], [8.726, 2.263, 9.325], [3.679, 5.416, 3.112], [6.08, 10.745, 9.881], [2.479, 7.999, 2.1], [10.097, 4.631, 7.473], [5.944, 2.837, 3.785], [5.746, 5.984, 0.449], [0.715, 10.419, 2.811], [8.613, 9.975, 8.223], [6.377, 6.146, 3.807], [0.744, 0.482, 8.693], [2.741, 7.202, 7.62]], "O": [[5.212, 9.064, 3.591], [1.232, 3.003, 0.733], [2.37, 0.579, 2.726], [8.516, 3.792, 8.192], [4.541, 6.253, 4.713], [5.26, 6.395, 2.278], [8.992, 3.177, 0.399], [4.253, 3.603, 2.866], [6.738, 6.779, 7.953], [9.539, 6.363, 7.911], [7.773, 6.986, 4.845], [2.439, 6.164, 1.841], [10.507, 9.641, 4.206], [1.395, 1.876, 4.856], [9.091, 4.404, 5.54], [1.085, 9.107, 1.52], [0.638, 3.901, 6.348], [5.838, 4.109, 0.55], [5.061, 1.175, 3.47], [7.876, 5.437, 2.686], [3.951, 8.341, 6.807], [10.082, 7.26, 0.29], [7.707, 5.634, 0.083], [10.571, 1.999, 9.26], [6.225, 4.473, 4.73], [3.89, 3.034, 5.64], [10.402, 3.747, 3.053], [7.452, 10.267, 4.993], [2.38, 8.376, 3.885], [4.553, 9.267, 9.27], [1.236, 7.222, 6.418], [6.721, 2.15, 5.553], [2.088, 0.089, 9.983], [4.641, 6.379, 9.727], [7.32, 2.655, 2.534], [6.404, 7.801, 0.237], [5.623, 4.014, 7.43], [9.205, 8.946, 6.812], [10.477, 0.791, 1.709], [1.737, 7.811, 9.065], [2.1, 1.976, 8.254], [4.937, 0.938, 8.557], [3.851, 8.877, 1.22], [4.719, 0.16, 6.068], [10.509, 6.556, 3.723], [8.41, 0.98, 7.704], [3.966, 1.384, 0.542], [6.05, 10.449, 1.022], [0.622, 4.788, 8.91], [10.146, 9.919, 9.293], [6.946, 9.485, 8.787], [2.209, 4.779, 4.112], [7.744, 8.447, 2.404], [9.656, 1.502, 5.12], [3.27, 5.467, 7.171], [3.309, 3.502, 9.86], [7.41, 1.276, 10.203], [1.086, 10.294, 7.141]], "Zn": [[5.176, 2.04, 6.834], [7.185, 1.213, 1.372], [4.188, 3.263, 0.933], [0.892, 5.299, 2.728], [0.375, 0.278, 5.556], [4.391, 4.723, 8.801], [8.535, 8.935, 4.07], [7.379, 3.868, 6.43], [10.528, 9.086, 0.172], [0.173, 6.482, 9.606], [0.686, 7.95, 4.665], [2.191, 2.633, 6.487], [7.934, 5.599, 8.973], [1.708, 5.448, 5.776], [2.856, 8.999, 10.244], [0.227, 8.527, 7.561], [8.124, 7.348, 6.762], [1.847, 1.131, 0.916], [8.418, 7.126, 1.182], [3.052, 2.222, 3.831], [4.159, 0.024, 1.976], [3.986, 8.151, 4.865]]}}, "run_times": ["r²SCAN response to a field in our DFT code, 4 runs (97 to 104 atoms): 24 to 28 s each on one H100."]}